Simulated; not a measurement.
{"formula": "YScW2N6", "space_group": "C2/c", "property": "electric field gradients and quadrupole couplings", "method": {"name": "r²SCAN", "program": "dft", "known_error": "In our tests on 74 crystals, 83 quadrupole couplings of various elements lay typically 10% from the measured ones, and within 25% four times in five, though small ones can be far off."}, "notes": ["The gradients are for atoms at rest. Vzz is the tensor's principal value of largest size. A coupling is the size of eQVzz/h, for the isotope's tabulated quadrupole moment Q (Stone, IAEA, INDC(NDS)-0833, 2021). A site's number counts its element's sites in the structure's order.", "Spin–orbit coupling is left out, which can move the gradients at and beside W. In our tests it moved some heavy elements' by next to nothing, and Bi's in Bi₂Se₃ by over half.", "We haven't compared a gradient at W with measurement, so the known error doesn't cover it.", "The remaining notes are on the crystal's structure and ground state.", "The gap in r²SCAN is typically 20 to 30% too narrow, by our tests."], "structure": {"cell": {"a": 11.277, "b": 9.448, "c": 6.204, "beta": 114.81}, "sites": [["Y", "4e", 0, 0.0959, 0.25], ["Sc", "4e", 0, 0.7289, 0.25], ["W", "8f", 0.2064, 0.4146, 0.187], ["N", "8f", 0.1131, 0.1084, 0.6708], ["N", "8f", 0.1223, 0.2504, 0.1483], ["N", "8f", 0.145, 0.462, 0.8657]], "relaxed_in": "r²SCAN", "starting_structure": "a calculated one from the Alexandria database"}, "values": {"sites": {"Y": {"Vzz_1e21_V_per_m2": -6.5, "asymmetry": 0.8}, "Sc": {"Vzz_1e21_V_per_m2": 2.3, "asymmetry": 0.17, "Vzz_axis": "at 45° to its shortest bond (to N)", "isotope": "45Sc", "quadrupole_coupling_size_MHz": 12.2, "highest_NQR_line_MHz": 2.61}, "W": {"Vzz_1e21_V_per_m2": 21.7, "asymmetry": 0.38}, "N1": {"Vzz_1e21_V_per_m2": -1.2, "asymmetry": 0.53, "isotope": "14N", "quadrupole_coupling_size_MHz": 0.593, "highest_NQR_line_MHz": 0.523}, "N2": {"Vzz_1e21_V_per_m2": -2.61, "asymmetry": 0.26, "isotope": "14N", "quadrupole_coupling_size_MHz": 1.29, "highest_NQR_line_MHz": 1.05}, "N3": {"Vzz_1e21_V_per_m2": 0.77, "asymmetry": 0.3, "isotope": "14N", "quadrupole_coupling_size_MHz": 0.382, "highest_NQR_line_MHz": 0.315}}}, "ground_state": {"method": "r²SCAN", "program": "dft", "energy_above_hull_meV_per_atom": 35, "magnetic_order": "none"}, "run_times": {"this_property": ["r²SCAN single point with electric field gradients (20 atoms, 120 k-points): 11 s on 16 vCPUs (AMD EPYC)."]}}